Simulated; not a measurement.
{"subject": "A step of wet etching: the Ge–O bond of Ge(OH)₃–OSiH₃, attacked in water by water, with no further water molecules", "context": "The cluster is a free molecule that stands for one site of SiGe's oxide, with no lattice to hold it. The etchant is met in rinses and every aqueous bath. Clusters and etchants are crossed systematically, so this needn't be a workable etch, and one step's rate isn't a film's etch rate.", "cluster_smiles": "[OH][Ge:1]([OH])([OH])[O:2][SiH3]", "etchant_smiles": "[OH2:3]", "numbered_atoms": "1 is the centre, 2 leaves it, and 3 or an atom like it attacks. Protons on N, O, S and halogens are free to move, so the names are of the starting forms.", "total_charge": 0, "method": {"search": "A learned potential (OrbMol-v2), with a correction for the solvent that we fitted to DFT, searched at random for the complexes, intermediates and saddles, with protons passing directly or by way of the other molecules. It kept only paths on which the named etchant breaks the named bond, though a water may bind the centre too, and which leave the cluster's other bonds whole. So an attack by another of the molecules, on another bond or on a capping group may be faster. Most of that search ran on a quicker network that we taught to copy the potential, which then refined the lowest. All structures are closed shells, so no path by way of radicals, or of the solid's own electrons and holes, was searched.", "structures_and_vibrations": "B3LYP-D4 in PySCF, in a C-PCM continuum of water with SMD's radii (but at least 2 Å for metals), then converged the lowest candidates, followed each saddle downhill to both its ends by relaxations in short steps, and gave the vibrations, by differences of its forces. Its basis is def2-SVP on H to F, and def2-TZVP on heavier atoms without the main groups' f functions, with diffuse functions on N, chalcogens and halogens. Every structure, vibration and energy here is from DFT or beyond. ", "energies": "Final energies are single points by PySCF, in the def2-TZVPD basis with density fitting, in SMD's continuum of water at 25 °C, with SMD18's radii for Br and I and at least 2 Å for each metal. Elements past Kr have def2's scalar-relativistic core potentials, and there is no other relativity, no spin–orbit coupling and no counterpoise correction. The second continuum is C-PCM, with 1.2 times the van der Waals radii (1.32 Å for H, and at least 2.4 Å for metals) and no surface tensions. The values in a vacuum are on the same structures. There most ions with two or more negative charges don't bind their last electrons, which only the basis holds in. CCSD(T) is a composite estimate of its basis limit in a vacuum, with ωB97M-V's solvation energy added: Hartree–Fock in quadruple zeta, MP2's correlation extrapolated from triple and quadruple zeta (both by PySCF), and Psi4's DLPNO-CCSD(T) less its local MP2 in triple zeta, with its normal cut-offs, but for a tight one on pairs and looser ones on triples. The bases are jun-cc-pV(n+d)Z for H, B to F and Al to Cl, cc-pwCVnZ for the d block, and aug-cc-pwCVnZ less its highest diffuse shell for the heavier p block, with core potentials from Cu on. The d block's outer cores and the heavier p block's d shells are correlated, and other cores are frozen. On 14 small reactions of ours, the local approximation was 0.014 eV (0.6% of their mean size) from canonical CCSD(T) on average, and at most 0.04 eV (3%), and bound every complex a little too weakly.", "charges_and_bond_orders": "Charges, Wiberg's bond orders (both in intrinsic atomic orbitals) and frontier levels are ωB97M-V's in SMD. Atoms are numbered by their lines in that point's own structure, and angles are in degrees.", "free_energies": "A free energy adds to each method's energy the zero-point and thermal terms of a rigid rotor and harmonic oscillator, with Grimme's free-rotor entropy for soft modes, at 1 mol/L. Each state is the lowest arrangement that was found for it, with no symmetry number or entropy of conformers, so values are for one bond. Changes of conformer and of hydrogen bonds, the moves of protons away from an intermediate's centre or within the reactants' and products' complexes, and a metal's uptake of water are all taken to be fast.", "barriers_and_rates": "The barrier is the largest rise in free energy along the path, from the separate reactants, their complex, or any intermediate that is reached before that rise's top. B3LYP-D4, with estimated thermal terms, judges which minima off the path are so reached. But where such a minimum seemed deep enough to raise the barrier, and its way in lay within about 30 kJ/mol of that top, ωB97M-V at 25 °C settles it for all methods. Every method's barrier is along the path that is lowest by ωB97M-V, which needn't be its own lowest. Rates are Eyring's, with no tunnelling or recrossing. The continuum is that of pure water at 25 °C at every temperature, which is a rough stand-in for a hot or concentrated bath, and its own entropy is counted in the energy. Bringing molecules together costs a gas's entropy here, so a barrier from the separate reactants probably grows too fast with temperature, by roughly 15 kJ/mol in 100 K, and these rates give no reliable activation energy."}, "known_errors": "These calculations missed their check against measurements, in every method. On 31 measured rates of molecules in water, ωB97M-V's barriers are 13 kJ/mol (17%) off on average, which is over a hundredfold in rate. It orders 49 of 53 clearly different pairs of molecules' rates rightly, but its differences are about as far off as the measured ones are large. Against 19 etch rates of Si, Ge and their compounds, each taken as one site's barrier, it's 27 kJ/mol (30%) off, and orders only 16 of 21 clear pairs rightly, so it doesn't predict selectivities. Its 22 activation energies are 30 kJ/mol (51%) too low on average. No molecule tested an oxidation, fluoride's attack on Si, or any bond of Si or Ge but Si–O, and nothing tested HfO₂, ZrO₂, a low-k film or any III–V compound but AlN. In our own tests, three new searches in place of the one, with an earlier and less thorough way of following them up, moved 102 barriers by 4 kJ/mol (6%) on average, 13 of them by over 10, and by at most 26. Converging and vibrating the structures again in a triple-zeta basis on every atom moved 21 smaller cases' barriers by 1.2 kJ/mol (1.4%) on average, and by at most 4. The forces leave out the grid's response. Adding it, on a finer grid, moved 34 structures' free energies by 0.3 kJ/mol on average (0.4% of a typical barrier), and by at most 3.", "separate_reactants": {"about": "The zero of every level is the cluster alone at 1 mol/L, and the etchant together with its waters at 55.3 mol/L, each in the continuum.", "cluster": {"centre": "Ge2", "centre's_charge": 1.8, "centre's_neighbours": [{"atoms": "Ge2–O5", "group": "O(Si), which leaves", "length_ang": 1.762, "bond_order": 0.74, "charge": -0.98, "hydrogen_bonds_accepted": 0}, {"atoms": "Ge2–O1", "group": "OH", "length_ang": 1.772, "bond_order": 0.78, "charge": -0.86, "hydrogen_bonds_accepted": 0, "angle_from_the_leaving_atom": 102}, {"atoms": "Ge2–O3", "group": "OH", "length_ang": 1.771, "bond_order": 0.78, "charge": -0.87, "hydrogen_bonds_accepted": 0, "angle_from_the_leaving_atom": 113}, {"atoms": "Ge2–O4", "group": "OH", "length_ang": 1.771, "bond_order": 0.78, "charge": -0.87, "hydrogen_bonds_accepted": 0, "angle_from_the_leaving_atom": 112}], "highest_filled_eV": -11.138, "lowest_empty_eV": 0.47, "imaginary_modes_counted_as_real_per_cm": ["2i"]}, "etchant_with_its_waters": {"molecules": "H₂O", "highest_filled_eV": -11.678}}, "mechanism": "direct: no adduct of the new group was found to lie on the path", "lowest_path_found": [{"point": "the reactants' complex", "molecules": "GeSiH₆O₄ + H₂O", "free_energy_at_25_C_kJ_per_mol": {"ωB97M-V": 11.9, "PBE0-D3(BJ)": 9.1, "r²SCAN-D4": 8.9, "LC-ωPBE-D3(BJ)": 12.9, "CCSD(T)": 12.8, "ωB97M-V in C-PCM": 11.4}, "energy_without_thermal_terms_by_ωB97M-V_kJ_per_mol": -20.7, "centre": "Ge2", "centre's_charge": 1.79, "centre's_neighbours": [{"atoms": "Ge2–O5", "group": "O(Si), which leaves", "length_ang": 1.768, "bond_order": 0.73, "charge": -0.98, "hydrogen_bonds_accepted": 0}, {"atoms": "Ge2–O1", "group": "OH", "length_ang": 1.773, "bond_order": 0.78, "charge": -0.87, "hydrogen_bonds_accepted": 0, "angle_from_the_leaving_atom": 112}, {"atoms": "Ge2–O3", "group": "OH", "length_ang": 1.776, "bond_order": 0.77, "charge": -0.87, "hydrogen_bonds_accepted": 0, "angle_from_the_leaving_atom": 102}, {"atoms": "Ge2–O4", "group": "OH", "length_ang": 1.76, "bond_order": 0.81, "charge": -0.89, "hydrogen_bonds_accepted": 0, "angle_from_the_leaving_atom": 112}]}, {"point": "saddle 1", "what": "Between the two ends of its descents, Ge2–O7 forms, Ge2–O5 breaks and H14 moves from O7 to O5.", "unstable_mode_per_cm": "1216i", "that_mode_mostly_changes": ["O5–H14", "O7–H14"], "free_energy_at_25_C_kJ_per_mol": {"ωB97M-V": 106.5, "PBE0-D3(BJ)": 103.0, "r²SCAN-D4": 93.0, "LC-ωPBE-D3(BJ)": 109.6, "CCSD(T)": 122.1, "ωB97M-V in C-PCM": 103.1}, "energy_without_thermal_terms_by_ωB97M-V_kJ_per_mol": 74.7, "centre": "Ge2", "centre's_charge": 1.76, "centre's_neighbours": [{"atoms": "Ge2–O5", "group": "O(Si), which leaves", "length_ang": 2.079, "bond_order": 0.35, "charge": -0.95, "hydrogen_bonds_accepted": 1}, {"atoms": "Ge2–O1", "group": "OH", "length_ang": 1.784, "bond_order": 0.76, "charge": -0.86, "hydrogen_bonds_accepted": 0, "angle_from_the_leaving_atom": 87}, {"atoms": "Ge2–O3", "group": "OH", "length_ang": 1.809, "bond_order": 0.71, "charge": -0.89, "hydrogen_bonds_accepted": 0, "angle_from_the_leaving_atom": 165}, {"atoms": "Ge2–O4", "group": "OH", "length_ang": 1.781, "bond_order": 0.77, "charge": -0.86, "hydrogen_bonds_accepted": 0, "angle_from_the_leaving_atom": 90}, {"atoms": "Ge2–O7", "group": "OH₂", "length_ang": 1.915, "bond_order": 0.51, "charge": -0.75, "hydrogen_bonds_accepted": 0, "angle_from_the_leaving_atom": 69}], "other_changing_bonds": [{"atoms": "O5–H14", "length_ang": 1.249, "bond_order": 0.37}, {"atoms": "O7–H14", "length_ang": 1.187, "bond_order": 0.43}]}, {"point": "the products' complex", "molecules": "GeH₄O₄ + SiH₄O", "free_energy_at_25_C_kJ_per_mol": {"ωB97M-V": 24.5, "PBE0-D3(BJ)": 21.9, "r²SCAN-D4": 21.0, "LC-ωPBE-D3(BJ)": 26.2, "CCSD(T)": 26.2, "ωB97M-V in C-PCM": 26.0}, "energy_without_thermal_terms_by_ωB97M-V_kJ_per_mol": -7.2, "centre": "Ge2", "centre's_charge": 1.81, "centre's_neighbours": [{"atoms": "Ge2–O5", "group": "OH(Si), which leaves", "length_ang": 3.927, "bond_order": 0, "charge": -0.94, "hydrogen_bonds_accepted": 0}, {"atoms": "Ge2–O1", "group": "OH", "length_ang": 1.771, "bond_order": 0.79, "charge": -0.86, "hydrogen_bonds_accepted": 0}, {"atoms": "Ge2–O3", "group": "OH", "length_ang": 1.782, "bond_order": 0.74, "charge": -0.83, "hydrogen_bonds_accepted": 1}, {"atoms": "Ge2–O4", "group": "OH", "length_ang": 1.771, "bond_order": 0.78, "charge": -0.87, "hydrogen_bonds_accepted": 0}, {"atoms": "Ge2–O7", "group": "OH", "length_ang": 1.771, "bond_order": 0.78, "charge": -0.86, "hydrogen_bonds_accepted": 0}]}], "barrier": {"at_25_C_kJ_per_mol": {"ωB97M-V": 106.5, "PBE0-D3(BJ)": 103.0, "r²SCAN-D4": 93.0, "LC-ωPBE-D3(BJ)": 109.6, "CCSD(T)": 122.1, "ωB97M-V in C-PCM": 103.1}, "range_over_the_methods_kJ_per_mol": 29.1, "that_range_as_percent_of_ωB97M-V's_barrier": 27, "by_ωB97M-V_it_runs": "from the separate reactants to saddle 1", "its_parts_by_ωB97M-V_kJ_per_mol": {"energy_in_a_vacuum": 52.9, "the_continuum": 21.7, "zero_point_energy": 1.5, "thermal_enthalpy": -4.7, "minus_T_times_entropy": 35.0}, "the_same_rise_by_the_structures'_B3LYP-D4_kJ_per_mol": 109.7}, "rates": [{"celsius": 25, "barrier_by_ωB97M-V_kJ_per_mol": 106.5, "log10_of_the_rate_per_second_in_pure_water": {"ωB97M-V": -5.9, "PBE0-D3(BJ)": -5.2, "r²SCAN-D4": -3.5, "LC-ωPBE-D3(BJ)": -6.4, "CCSD(T)": -8.6, "ωB97M-V in C-PCM": -5.3}}, {"celsius": 80, "barrier_by_ωB97M-V_kJ_per_mol": 112.9, "log10_of_the_rate_per_second_in_pure_water": {"ωB97M-V": -3.8, "PBE0-D3(BJ)": -3.3, "r²SCAN-D4": -1.8, "LC-ωPBE-D3(BJ)": -4.3, "CCSD(T)": -6.1, "ωB97M-V in C-PCM": -3.3}}, {"celsius": 160, "barrier_by_ωB97M-V_kJ_per_mol": 121.9, "log10_of_the_rate_per_second_in_pure_water": {"ωB97M-V": -1.7, "PBE0-D3(BJ)": -1.3, "r²SCAN-D4": -0.1, "LC-ωPBE-D3(BJ)": -2.1, "CCSD(T)": -3.6, "ωB97M-V in C-PCM": -1.3}}], "another_path": {"mechanism": "associative: the centre takes a new group, and the bond breaks afterwards", "points": ["the reactants' complex", {"point": "saddle 2", "what": "Between the two ends of its descents, Ge2–O7 forms.", "unstable_mode_per_cm": "58i", "that_mode_mostly_changes": ["Ge2–O7"], "free_energy_at_25_C_kJ_per_mol": {"ωB97M-V": 18.3, "PBE0-D3(BJ)": 21.7, "r²SCAN-D4": 17.4, "LC-ωPBE-D3(BJ)": 23.6, "CCSD(T)": 22.7, "ωB97M-V in C-PCM": 12.5}, "energy_without_thermal_terms_by_ωB97M-V_kJ_per_mol": -10.3, "note": "By ωB97M-V, with the thermal terms, it lies under a neighbouring minimum, and so is no barrier from that side.", "centre": "Ge2", "centre's_charge": 1.77, "centre's_neighbours": [{"atoms": "Ge2–O5", "group": "O(Si), which leaves", "length_ang": 1.779, "bond_order": 0.71, "charge": -0.99, "hydrogen_bonds_accepted": 0}, {"atoms": "Ge2–O1", "group": "OH", "length_ang": 1.778, "bond_order": 0.76, "charge": -0.87, "hydrogen_bonds_accepted": 0, "angle_from_the_leaving_atom": 106}, {"atoms": "Ge2–O3", "group": "OH", "length_ang": 1.777, "bond_order": 0.77, "charge": -0.87, "hydrogen_bonds_accepted": 0, "angle_from_the_leaving_atom": 106}, {"atoms": "Ge2–O4", "group": "OH", "length_ang": 1.775, "bond_order": 0.77, "charge": -0.87, "hydrogen_bonds_accepted": 0, "angle_from_the_leaving_atom": 103}, {"atoms": "Ge2–O7", "group": "OH₂", "length_ang": 2.726, "bond_order": 0.09, "charge": -0.76, "hydrogen_bonds_accepted": 0, "angle_from_the_leaving_atom": 176}]}, {"point": "intermediate 1", "what": "an adduct", "molecules": "GeSiH₈O₅", "free_energy_at_25_C_kJ_per_mol": {"ωB97M-V": 20.0, "PBE0-D3(BJ)": 24.7, "r²SCAN-D4": 17.7, "LC-ωPBE-D3(BJ)": 26.6, "CCSD(T)": 28.4, "ωB97M-V in C-PCM": 15.2}, "energy_without_thermal_terms_by_ωB97M-V_kJ_per_mol": -15.4, "centre": "Ge2", "centre's_charge": 1.75, "centre's_neighbours": [{"atoms": "Ge2–O5", "group": "O(Si), which leaves", "length_ang": 1.808, "bond_order": 0.66, "charge": -1.0, "hydrogen_bonds_accepted": 0}, {"atoms": "Ge2–O1", "group": "OH", "length_ang": 1.787, "bond_order": 0.75, "charge": -0.88, "hydrogen_bonds_accepted": 0, "angle_from_the_leaving_atom": 100}, {"atoms": "Ge2–O3", "group": "OH", "length_ang": 1.788, "bond_order": 0.75, "charge": -0.88, "hydrogen_bonds_accepted": 0, "angle_from_the_leaving_atom": 100}, {"atoms": "Ge2–O4", "group": "OH", "length_ang": 1.784, "bond_order": 0.75, "charge": -0.87, "hydrogen_bonds_accepted": 0, "angle_from_the_leaving_atom": 98}, {"atoms": "Ge2–O7", "group": "OH₂", "length_ang": 2.301, "bond_order": 0.22, "charge": -0.71, "hydrogen_bonds_accepted": 0, "angle_from_the_leaving_atom": 180}]}, {"point": "saddle 3", "what": "Between the two ends of its descents, Ge2–O5 breaks and H14 moves from O7 to O5.", "unstable_mode_per_cm": "1206i", "that_mode_mostly_changes": ["O5–H14", "O7–H14"], "free_energy_at_25_C_kJ_per_mol": {"ωB97M-V": 106.7, "PBE0-D3(BJ)": 103.0, "r²SCAN-D4": 92.9, "LC-ωPBE-D3(BJ)": 109.8, "CCSD(T)": 122.0, "ωB97M-V in C-PCM": 104.0}, "energy_without_thermal_terms_by_ωB97M-V_kJ_per_mol": 74.5, "centre": "Ge2", "centre's_charge": 1.76, "centre's_neighbours": [{"atoms": "Ge2–O5", "group": "O(Si), which leaves", "length_ang": 2.085, "bond_order": 0.35, "charge": -0.95, "hydrogen_bonds_accepted": 1}, {"atoms": "Ge2–O1", "group": "OH", "length_ang": 1.779, "bond_order": 0.78, "charge": -0.86, "hydrogen_bonds_accepted": 0, "angle_from_the_leaving_atom": 89}, {"atoms": "Ge2–O3", "group": "OH", "length_ang": 1.809, "bond_order": 0.72, "charge": -0.89, "hydrogen_bonds_accepted": 0, "angle_from_the_leaving_atom": 165}, {"atoms": "Ge2–O4", "group": "OH", "length_ang": 1.785, "bond_order": 0.76, "charge": -0.86, "hydrogen_bonds_accepted": 0, "angle_from_the_leaving_atom": 87}, {"atoms": "Ge2–O7", "group": "OH₂", "length_ang": 1.913, "bond_order": 0.52, "charge": -0.75, "hydrogen_bonds_accepted": 0, "angle_from_the_leaving_atom": 69}], "other_changing_bonds": [{"atoms": "O5–H14", "length_ang": 1.253, "bond_order": 0.37}, {"atoms": "O7–H14", "length_ang": 1.183, "bond_order": 0.43}]}, "the products' complex"], "barrier_at_25_C_kJ_per_mol": {"ωB97M-V": 106.7, "PBE0-D3(BJ)": 103.0, "r²SCAN-D4": 92.9, "LC-ωPBE-D3(BJ)": 109.8, "CCSD(T)": 122.0, "ωB97M-V in C-PCM": 104.0}}, "net_reaction": {"about": "That bond's reaction with the neutral reagent, between separate molecules in the continuum with no explicit water, each at 1 mol/L but for water, which is pure. Against eight measured equilibria, ωB97M-V's net reactions are 28 kJ/mol (109%) too favourable for the four in which HF replaces a borate's OH, and 6 (47%) off on average for the rest.", "smiles": "O + [OH][Ge]([OH])([OH])[O][SiH3] >> O[SiH3] + [OH][Ge]([OH])([OH])[OH]", "free_energy_at_25_C_kJ_per_mol": {"ωB97M-V": 0.3, "PBE0-D3(BJ)": 0.3, "r²SCAN-D4": -0.8, "LC-ωPBE-D3(BJ)": 1.9, "CCSD(T)": 1.5, "ωB97M-V in C-PCM": 1.9}, "energy_without_thermal_terms_by_ωB97M-V_kJ_per_mol": 11.6}, "starts_in_the_search": 12916, "series": ["Ge–OSiH₃, with OH or F on the centre, in which what changes is the number of F groups on the centre", "Ge(OH)₃–OSiH₃ with each etchant"], "structures_ang": {"the separate cluster": ["O 1.865 -1.162 -1.121", "Ge 0.266 -0.451 -0.840", "O -0.191 0.815 -1.991", "O -1.086 -1.580 -1.021", "O 0.420 0.152 0.808", "Si -0.483 0.978 1.921", "H 1.944 -1.561 -2.004", "H 0.478 1.516 -2.065", "H -0.996 -2.368 -0.460", "H -0.630 2.396 1.510", "H 0.240 0.899 3.210", "H -1.827 0.366 2.054"], "the reactants' complex": ["O 2.761 0.884 -0.020", "Ge 1.228 0.076 -0.397", "O 1.421 -1.300 -1.503", "O 0.228 1.395 -0.997", "O 0.532 -0.698 1.031", "Si -0.625 -0.372 2.164", "O -2.298 0.568 -1.507", "H 3.454 0.262 0.257", "H 1.836 -1.042 -2.342", "H -0.698 1.095 -1.207", "H -0.603 -1.485 3.141", "H -0.338 0.910 2.853", "H -1.962 -0.290 1.524", "H -2.328 -0.055 -2.251", "H -2.609 0.052 -0.745"], "saddle 1": ["O 0.847 -1.537 -0.217", "Ge -0.092 -0.254 -1.026", "O 0.422 -0.633 -2.718", "O -1.859 -0.362 -1.218", "O -0.340 0.596 0.855", "Si -0.081 0.057 2.394", "O 0.515 1.562 -0.992", "H 1.248 -2.131 -0.873", "H -0.004 -0.053 -3.369", "H -2.310 -0.096 -0.400", "H -0.606 1.068 3.346", "H -0.804 -1.223 2.592", "H 1.364 -0.146 2.666", "H 0.243 1.453 0.158", "H 1.458 1.696 -1.197"], "the products' complex": ["O 0.723 -3.239 -0.573", "Ge 0.400 -1.498 -0.616", "O 1.405 -0.562 0.519", "O 0.725 -1.136 -2.319", "O 0.590 1.942 1.267", "Si -0.934 2.454 0.886", "O -1.209 -1.025 -0.048", "H 0.571 -3.625 0.306", "H 2.357 -0.628 0.337", "H 0.594 -0.197 -2.531", "H -1.209 2.318 -0.568", "H -1.975 1.706 1.637", "H -0.991 3.884 1.270", "H -1.924 -1.433 -0.562", "H 0.877 1.037 0.996"], "saddle 2": ["O 0.984 1.682 0.608", "Ge 0.035 0.200 0.355", "O -0.491 -0.481 1.911", "O -1.239 0.315 -0.876", "O 1.157 -0.985 -0.352", "Si 1.242 -1.907 -1.717", "O -1.808 1.986 1.273", "H 1.818 1.638 0.111", "H -0.093 -1.357 2.048", "H -1.905 0.961 -0.583", "H 2.488 -2.704 -1.630", "H 1.283 -1.052 -2.929", "H 0.075 -2.820 -1.811", "H -2.166 1.689 2.125", "H -1.380 2.834 1.468"], "intermediate 1": ["O 0.952 1.775 0.544", "Ge -0.084 0.327 0.385", "O -0.531 -0.493 1.909", "O -1.256 0.278 -0.959", "O 1.109 -0.854 -0.284", "Si 1.182 -1.813 -1.615", "O -1.597 1.841 1.230", "H 1.833 1.584 0.182", "H -0.091 -1.358 1.949", "H -2.001 0.879 -0.797", "H 2.439 -2.597 -1.533", "H 1.198 -1.008 -2.864", "H 0.031 -2.750 -1.673", "H -2.017 1.514 2.043", "H -1.166 2.676 1.481"], "saddle 3": ["O 1.462 0.826 1.486", "Ge 1.066 0.065 -0.073", "O 2.798 -0.124 -0.561", "O 0.357 1.003 -1.416", "O -0.879 -0.261 0.605", "Si -2.338 0.441 0.279", "O 0.589 -1.785 -0.176", "H 0.659 0.947 2.017", "H 2.887 -0.603 -1.400", "H 1.054 1.307 -2.022", "H -3.346 -0.090 1.232", "H -2.789 0.144 -1.104", "H -2.224 1.909 0.455", "H -0.414 -1.385 0.308", "H 1.119 -2.395 0.369"]}, "run_times": ["search by a learned potential (OrbMol-v2) plus a model of solvation, 2 runs (12 to 15 atoms): 72 to 1,568 s each on 16 vCPUs (AMD EPYC, Intel Xeon).", "convergence of saddles, with the descents to their ends, by B3LYP-D4 in C-PCM water, in PySCF, 5 runs (15 atoms): 403 to 910 s each on 4 vCPUs (AMD EPYC, Intel Xeon).", "relaxation of the lowest candidates by B3LYP-D4 in C-PCM water, in PySCF, 7 runs (3 to 15 atoms): 17 to 534 s each on 4 vCPUs (AMD EPYC, Intel Xeon).", "vibrations by B3LYP-D4 in C-PCM water, in PySCF, 6 runs (15 atoms): 142 to 206 s each on 16 vCPUs (AMD EPYC, Intel Xeon).", "def2-TZVPD single points in PySCF, in four functionals in SMD water, and in ωB97M-V also in C-PCM and a vacuum, 12 runs (3 to 15 atoms): 18 to 316 s each on 4 vCPUs (AMD EPYC, Intel Xeon).", "vibrations by B3LYP-D4 in C-PCM water, in PySCF, 4 runs (3 to 12 atoms): 7 to 275 s each on 4 vCPUs (AMD EPYC).", "search by a learned potential (OrbMol-v2) plus a model of solvation, 3 runs (3 to 9 atoms): 10 to 198 s each on 4 vCPUs (AMD EPYC, Intel Xeon)."]}